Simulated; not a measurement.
{"formula": "Li2NpMoO6", "space_group": "R3", "property": "effective masses", "method": {"name": "r²SCAN without spin–orbit coupling or phonons, as the bare bands' conductivity masses, averaged over each edge's carriers at 300 K", "program": "The DFT code and BoltzTraP2 26.3.1"}, "notes": ["A carrier's mass is the harmonic mean over directions.", "The distance to the next band is the least at one k-point, among the states within 0.1 eV of the edge.", "The masses are averaged over magnetic domains.", "The moments are held in their order, which a real crystal may have lost at 300 K. Another order, even of nearly the same energy, can halve or double a heavy mass.", "Values are capped at 50 mₑ. A heavier mass is only rough, and the interpolation's noise can make it far too light.", "In reality an actinide's 5f bands are much changed by spin–orbit coupling and by correlation, which are left out, so the figures for any edge that is made of them are only a rough guide.", "The remaining notes are on the crystal's structure and ground state.", "A partly filled 5f shell has several states in r²SCAN, and a calculation can end in one that is up to 0.1 eV per atom above the lowest, with another gap and another ranking of the magnetic orders.", "The ground state's moments on neptunium are the spins alone, without the orbital moments that spin–orbit coupling brings. The real moments on neptunium, and their order, may be quite different, or they may vanish.", "r²SCAN puts the filled 5f levels of neptunium too high and the empty ones too low, so the real gap may be much wider than r²SCAN's, as it was by 1.5 to 2 eV in our tests of three dioxides.", "With spin–orbit coupling a gap in r²SCAN is usually too narrow, so it needn't be nearer the real one than the gap without.", "r²SCAN can choose the wrong magnetic order, or give one to a crystal that really has none."], "caution": "Some of these results are doubtful; see the notes after them.", "values": {"electron_mass_mₑ": 3.1, "electron_masses_by_direction_mₑ": {"in the ab plane": 4.1, "along c": 2.1}, "electron_density_of_states_mass_mₑ": 6.2, "effective_density_of_conduction_states_at_300_K_per_cm3": 3.8e+20, "distance_to_the_next_conduction_band_of_its_spin_eV": 0.02, "hole_mass_mₑ": 45, "hole_masses_by_direction_mₑ": {"in the ab plane": "over 50", "along c": 30}, "hole_density_of_states_mass_mₑ": 28, "effective_density_of_valence_states_at_300_K_per_cm3": 3.8e+21, "distance_to_the_next_valence_band_of_its_spin_eV": 0.01}, "structure": {"cell": {"a": 5.264, "c": 14.245}, "sites": [["Li", "3a", 0, 0, 0], ["Li", "3a", 0, 0, 0.4874], ["Np", "3a", 0, 0, 0.7103], ["Mo", "3a", 0, 0, 0.2063], ["O", "9b", 0.0213, 0.7064, 0.2725], ["O", "9b", 0.0428, 0.381, 0.782]], "relaxed_in": "r²SCAN", "starting_structure": "a calculated one from the Alexandria database"}, "ground_state": {"method": "r²SCAN", "program": "dft", "energy_above_hull_meV_per_atom": 145, "magnetic_order": "antiferromagnetic"}, "notes_on_the_results": {"notes": ["Holes: 60 mₑ in the ab plane and 30.3 along c, with a harmonic mean of 45.4. Their density-of-states mass, with all bands and valleys, is 28.2 mₑ. At the edge's own wavevector, the next band of its spin lies 0.14 eV lower. Among the states within 0.1 eV of the edge, that vertical distance falls to about 0.01 eV.", "The gap of these bands, 0.93 eV, is well under HSE06's, 2.41, so their edges may be other states than the real ones, or have other shapes.", "The magnetic cell is twice as large as the crystal's primitive cell. That folds the bands, so the next band can be the same one, brought from another wavevector."], "on_the_method": {"known_error": "We have no test on magnets or on bands as narrow as its electrons' and holes', whose masses depend strongly on the functional, and whose real carriers often hop as small polarons."}}, "run_times": {"this_property": ["r²SCAN single point with band energies, 5 runs (20 atoms, 168 k-points, spin-polarised): from 6.3 min (bands at 161 k-points) to 12 min (bands at 320 k-points) on 16 vCPUs (Intel Xeon), summing to 41 min.", "BoltzTraP2, band interpolation and Boltzmann transport (20 atoms, 16 bands, 556 irreducible k-points): 14 s on 4 vCPUs (AMD EPYC).", "Together these used 11 vCPU-hours."]}}